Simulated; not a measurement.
{"formula": "Cs2NaMn(CN)6", "space_group": "P2_1/c", "property": "lattice thermal conductivity", "of": {"temperature_K": 300}, "method": {"name": "the phonons' Boltzmann equation with three-phonon, four-phonon and isotope scattering but none by spins, and wave-like tunnelling between branches, on forces from r²SCAN", "program": "The DFT code, phono3py 4.13 and FourPhonon 1.3, with our own scripts for the force constants", "known_error": "In our tests near 300 K, some in PBEsol, crystals that were too anharmonic for this method or had imaginary modes came out at 0.3 to 4 times the measured value."}, "notes": ["The crystal is taken as perfectly ordered, and any mixing of its elements on one kind of site, as in a solid solution, would usually lower the conductivity, and greatly if their masses differ widely.", "The forces are those of the ferromagnetic state that was calculated, at 0 K. Heat that the spins carry is left out, and so is their scattering of phonons. That scattering would lower the lattice's part, above all where the spins are disordered. In our test at 300 K, MnF₂, MnO and MnTe, and NiO and Fe₂O₃ with a U, came out at 0.7 to 1.4 times their measured conductivities, but Cr₂O₃ at 3.4 times.", "Wavevectors q are in the reciprocal axes of the conventional cell.", "The remaining notes are on the crystal's structure and ground state.", "r²SCAN can choose the wrong magnetic order, or give one to a crystal that really has none."], "caution": "Some of these results are doubtful; see the notes after them.", "structure": {"cell": {"a": 7.459, "b": 7.89, "c": 13.202, "beta": 124.44}, "sites": [["Cs", "4e", 0.2357, 0.0612, 0.7513], ["Na", "2a", 0, 0, 0], ["Mn", "2d", 0.5, 0, 0.5], ["C", "4e", 0.263, 0.1432, 0.4769], ["C", "4e", 0.3326, 0.7086, 0.9735], ["C", "4e", 0.372, 0.0112, 0.3234], ["N", "4e", 0.1231, 0.2288, 0.4623], ["N", "4e", 0.2337, 0.6681, 0.457], ["N", "4e", 0.2959, 0.0204, 0.2184]], "relaxed_in": "r²SCAN", "starting_structure": "a calculated one from the Materials Project"}, "values": {"conductivity_W_per_m_K": null}, "ground_state": {"method": "r²SCAN", "program": "dft", "energy_above_hull_meV_per_atom": 138, "magnetic_order": "ferromagnetic", "kind_of_order_is_decided_in_this_method": false}, "notes_on_the_results": {"notes": ["The conductivity isn't settled, since at 300 K the calculated widths of its phonons are on average 45.4% of their frequencies, counting none as over 100%, and we trust this perturbation theory only up to 8%. Without four-phonon scattering, whose calculated rates are unsure once they are so high, the mean width would be 8.2%. The fitted force constants give no imaginary phonon.", "The solution itself came to 0.90 W/(m K), as a mean over directions. That and the figures below may be far off, and count as no values. In our tests, crystals that were too anharmonic mostly came out at 0.4 to 0.9 times their measured conductivities, but CuI at 4 times. The force constants were fitted to the forces in 70 randomly displaced supercells, with Born charges found by perturbation theory with PBEsol+U, on the crystal as relaxed in that, with a U of 3.9 eV on Mn.", "By direction, the solution came to 0.90 W/(m K) along a, 0.89 along b and 0.90 along c, and its principal values are 0.89, 0.89 and 0.92. The lowest lies 27° from c.", "The heat capacity is 1.58 MJ/(m³ K). In displacements as large as classical thermal motion's, the cubic forces are 19% of the harmonic ones. The strongest bonds set that figure, which says little of a loosely held atom. Over all the modes, most of which carry little heat, the phonons' widths are on average 45.4% of their frequencies, and would be 8.2% without four-phonon scattering. Four-phonon collisions make 55% of the scattering of those that carry the heat.", "Half of the heat is carried by phonons below 23 cm⁻¹, and nine tenths below 142, in a spectrum that reaches 2171 and whose widest gap runs from 500 to 2151. Half is carried by free paths of over 2.0 nm, in modes that hold 0.59% of the heat capacity. Half is carried by phonons that are faster than 1.5 km/s, and half by those that live longer than 1.2 ps. These medians follow whichever modes still carry the heat, so more scattering can raise them.", "By frequency, in steps of 25 cm⁻¹ from zero, the shares of the heat are 55, 20, 6, 5, 2, 2, 1, 3 and 5%, with 1% above 225. By branch, counted from the lowest at each wavevector, the first 6 carry 24, 25, 16, 2, 4 and 1%, and the other 90 together 28%.", "These are the 8 modes with the largest shares of the heat on this mesh of 147 wavevectors, each with its number of equivalent wavevectors, its frequency, speed and lifetime, and their joint share: branch 3 at q = (0, 1/7, 0), ×2, 17 cm⁻¹, 2.7 km/s, 4.8 ps, 5.5%; branch 2 at q = (1/7, 0, −2/7), ×2, 13 cm⁻¹, 1.7 km/s, 5.5 ps, 3.5%; branch 1 at q = (0, 1/7, 1/3), ×4, 15 cm⁻¹, 1.9 km/s, 2.5 ps, 3.4%; branch 2 at q = (0, 1/7, 0), ×2, 15 cm⁻¹, 2.1 km/s, 4.9 ps, 3.4%; branch 2 at q = (1/7, 0, 1/21), ×2, 20 cm⁻¹, 1.8 km/s, 4.2 ps, 3.3%; branch 3 at q = (1/7, 0, 1/21), ×2, 23 cm⁻¹, 2.7 km/s, 1.8 ps, 3.2%; branch 1 at q = (1/7, 1/7, 1/21), ×4, 10 cm⁻¹, 1.6 km/s, 2.4 ps, 2.3%; branch 3 at q = (1/7, 0, −2/7), ×2, 23 cm⁻¹, 2.8 km/s, 1.4 ps, 2.3%. The modes nearest Γ also stand for the longer waves that the mesh misses, so their shares, and those of the lowest frequencies, depend on the mesh. The four-phonon rates are sampled at random, so the lifetime and share of a mode that is scattered mostly that way can be far off.", "It would be 14% higher without four-phonon scattering, the same with one isotope of each element, and the same by relaxation times, which treat every collision as resisting the flow. Tunnelling between modes gives 91% of it, or 0.82 W/(m K), which is left out of the shares of the heat above. In grains of 100 nm, whose walls scatter every phonon, it is 0.90 W/(m K), or 100% as much. That includes 0.82 W/(m K) of tunnelling, which was calculated again with the walls' scattering added to the modes' widths. Of the heat in those grains, tunnelling aside, half is carried below 23 cm⁻¹ and nine tenths below 147, and the lowest three branches carry 64%. Tunnelling isn't calculated again for the mean values without four-phonon scattering and with one isotope of each element, but is held at 0.82 W/(m K).", "By the fitted force constants, the lowest optical mode at Γ is 34 cm⁻¹, with 84% of its kinetic energy on Cs; and the lowest mode of the waves that double the cell, at q = (0, 0, 1/2), is 17 cm⁻¹, moving the atoms mostly along a, with 60% of its kinetic energy on Cs, 14% on N, 12% on C and 10% on Mn. Under 40 cm⁻¹ the fit can be off by tens of cm⁻¹, and can hide a weak instability. A mode can be low because its atoms are heavy, so these shares needn't show which atom is held most loosely.", "At 300 K its phonons are strongly damped. Heat then also shifts their frequencies, which is left out, and can change the value by a third or more. The widths and the four-phonon share may be too high, and the conductivity too low, since the crystal has stiff bonds, with phonons up to 2171 cm⁻¹, and where such bonds swing, as in a molecular ion, this method can overstate four-phonon scattering.", "A separate calculation of its harmonic spectrum, by frozen waves, found no imaginary mode at its own wavevectors.", "The remaining notes are on the crystal's structure and ground state.", "The magnetic order is undecided, since the lowest states are too close to rank with confidence. The spins lie 7.5 Å or more apart and hardly couple, so they would be paramagnetic at all but the lowest temperatures.", "The gap depends on the order: in r²SCAN and on the same k-points, another state, with opposed spins and no net moment, has a gap that is 0.06 eV wider.", "Without a U, the gap in r²SCAN of a compound with moments on an open d shell can be several times too narrow."]}, "run_times": {"this_property": ["Drawing of randomly displaced supercells: 3 s on 4 vCPUs (AMD EPYC).", "r²SCAN single point, 74 runs (spin-polarised): from 62 s (96 atoms, 4 k-points) to 10 min (160 atoms, 2×2×2 k-mesh) on 16 vCPUs, summing to 5.0 h.", "PBEsol+U single point, 2 runs (32 atoms, 18 k-points, spin-polarised): 26 to 45 s each on 4 vCPUs.", "PBEsol+U single point (32 atoms, 72 k-points, spin-polarised): 54 s on 16 vCPUs (Intel Xeon).", "PBEsol+U search for the lowest filling of the orbitals (32 atoms, 4 k-points, spin-polarised, light settings): 5.8 min on 4 vCPUs (Intel Xeon).", "PBEsol+U relaxation (32 atoms, 18 k-points, spin-polarised, 6 steps): 61 s on 16 vCPUs (Intel Xeon).", "PBEsol+U single point with band energies, 2 runs (32 atoms, 72 k-points, spin-polarised): 28 s (bands at 5 k-points) and 91 s (bands at 69 k-points) on 16 vCPUs (Intel Xeon).", "PBEsol+U DFPT permittivity and Born charges with their ground state (32 atoms, 24 k-points, further k-points of its own for the field's response, spin-polarised): 6.7 min on 16 vCPUs (Intel Xeon).", "phono3py and FourPhonon, phonon Boltzmann transport with three-phonon scattering and randomly sampled four-phonon processes, after a fit of force constants to given forces (32 atoms, 147 three-phonon q-points): 8.9 min on 16 vCPUs (AMD EPYC).", "Together these used 86 vCPU-hours."]}}